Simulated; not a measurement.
{"series": "Loss of Cl from ZrCl2Z2 as a radical, in the gas", "what_changes": "the ligand Z, which stays", "about": "These values are gathered from the members' own records, and the series may have further members that aren't given here. A pair of members is compared in the methods that have both. The methods disagree on it if two put it in opposite orders, each by more than any stated margin, and it's otherwise too close to tell if one is within that margin. Signs are counted likewise. A percentage is null where the mean size is within the margin. Agreement between methods doesn't show that they're right.", "quantities": [{"quantity": "the reaction's enthalpy at 298 K, in kJ/mol", "methods_and_checks": ["Single points, in Gaussian bases, on PBE0-D3(BJ) structures, with shared vibrational and spin–orbit terms. CCSD(T) is in a triple-zeta basis, with MP2's correction to quadruple zeta. A member may never have been made. The check that follows covers only the members that are marked as within it. On 30 measured transition metals' bond enthalpies (nearly all to F, Cl or methyl, and none of them to Zr or Hf), ωB97M-V is off by a mean of 18 kJ/mol (4.8%), and passes the marks that were set beforehand."], "members": [{"member": "ZrCp2Cl2 (Z = Cp)", "ωB97M-V": 425.6, "PBE0-D3(BJ)": 420.7, "r²SCAN-D4": 426.3, "ωB97M(2)": 428.0, "CCSD(T)": 422.2}, {"member": "ZrF2Cl2 (Z = F)", "ωB97M-V": 486.8, "PBE0-D3(BJ)": 483.7, "r²SCAN-D4": 491.5, "ωB97M(2)": 484.5, "CCSD(T)": 481.6}, {"member": "ZrCl2(NH2)2 (Z = NH2, amido)", "ωB97M-V": 495.8, "PBE0-D3(BJ)": 490.0, "r²SCAN-D4": 495.0, "ωB97M(2)": 492.7, "CCSD(T)": 488.6}, {"member": "ZrCl2(NMe2)2 (Z = NMe2, dimethylamido)", "ωB97M-V": 509.1, "PBE0-D3(BJ)": 500.4, "r²SCAN-D4": 505.3, "ωB97M(2)": 506.7, "CCSD(T)": 500.7}, {"member": "ZrCl2(OH)2 (Z = OH, hydroxo)", "ωB97M-V": 490.6, "PBE0-D3(BJ)": 486.4, "r²SCAN-D4": 492.4, "ωB97M(2)": 486.9, "CCSD(T)": 483.5}, {"member": "ZrCl2(OiPr)2 (Z = OiPr, isopropoxo)", "ωB97M-V": 499.1, "PBE0-D3(BJ)": 494.5, "r²SCAN-D4": 498.2, "ωB97M(2)": 495.9, "CCSD(T)": 492.1}], "agreement": {"margin": 4.0, "all methods": {"on_each_member's_sign": {"agree": 6, "disagree": 0}, "on_each_pair's_order": {"agree": 11, "disagree": 0, "too_close_to_tell": 4}}, "PBE0-D3(BJ) against ωB97M-V": {"on_each_member's_sign": {"agree": 6, "disagree": 0}, "on_each_pair's_order": {"agree": 12, "disagree": 0, "too_close_to_tell": 3}, "mean_difference": -5.22, "mean_absolute_difference_as_percent_of_the_mean_size": 1.1, "mean_absolute_difference_in_changes_between_members_as_percent_of_their_mean_size": 7.2}, "r²SCAN-D4 against ωB97M-V": {"on_each_member's_sign": {"agree": 6, "disagree": 0}, "on_each_pair's_order": {"agree": 11, "disagree": 0, "too_close_to_tell": 4}, "mean_difference": 0.283, "mean_absolute_difference_as_percent_of_the_mean_size": 0.4, "mean_absolute_difference_in_changes_between_members_as_percent_of_their_mean_size": 11.3}, "ωB97M(2) against ωB97M-V": {"on_each_member's_sign": {"agree": 6, "disagree": 0}, "on_each_pair's_order": {"agree": 13, "disagree": 0, "too_close_to_tell": 2}, "mean_difference": -2.05, "mean_absolute_difference_as_percent_of_the_mean_size": 0.6, "mean_absolute_difference_in_changes_between_members_as_percent_of_their_mean_size": 7.4}, "CCSD(T) against ωB97M-V": {"on_each_member's_sign": {"agree": 6, "disagree": 0}, "on_each_pair's_order": {"agree": 13, "disagree": 0, "too_close_to_tell": 2}, "mean_difference": -6.38, "mean_absolute_difference_as_percent_of_the_mean_size": 1.3, "mean_absolute_difference_in_changes_between_members_as_percent_of_their_mean_size": 6.8}}}, {"quantity": "the length of the bond that breaks, in Å", "methods_and_checks": ["Relaxed in PBE0-D3(BJ), in the DFT code. On 33 measured gas-phase bond lengths, PBE0-D3(BJ) is off by a mean of 0.009 Å (0.5%), and passes the marks that were set beforehand."], "members": [{"member": "ZrCp2Cl2 (Z = Cp)", "PBE0-D3(BJ)": 2.417}, {"member": "ZrF2Cl2 (Z = F)", "PBE0-D3(BJ)": 2.332}, {"member": "ZrCl2(NH2)2 (Z = NH2, amido)", "PBE0-D3(BJ)": 2.363}, {"member": "ZrCl2(NMe2)2 (Z = NMe2, dimethylamido)", "PBE0-D3(BJ)": 2.387}, {"member": "ZrCl2(OH)2 (Z = OH, hydroxo)", "PBE0-D3(BJ)": 2.359}, {"member": "ZrCl2(OiPr)2 (Z = OiPr, isopropoxo)", "PBE0-D3(BJ)": 2.373}]}]}